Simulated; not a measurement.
{"formula": "SrIn2SnO6", "space_group": "R3", "property": "Bader charges", "method": {"name": "r²SCAN, with Bader's analysis of the density", "program": "our DFT code", "known_error": "In our tests on over 100 crystals, our DFT code's and VASP's mean charges of an element differed by 0.01 e in the median, and by about 0.3 e at most, in perchlorates, where our DFT code's match a calculation with all the electrons."}, "notes": ["A Bader charge is not an oxidation state: in a salt it's usually smaller, and in an alloy it also counts how the atoms share the space.", "Our own script averages the atoms' charges, and gives any maximum of the density on a bond between two like atoms of a non-metal or metalloid to those atoms.", "The values leave out spin–orbit coupling.", "The remaining notes are on the crystal's structure and ground state.", "The gap of an oxide of Zn, Cd, In or tetravalent Sn in r²SCAN is often half the real one."], "values": {"mean_charges_e": {"Sr": 1.62, "In": 1.94, "Sn": 2.51, "O": -1.33}, "mean_basin_volumes_Å3": {"Sr": 16.2, "In": 12.2, "Sn": 10.7, "O": 14.1}}, "structure": {"cell": {"a": 5.619, "c": 14.9}, "sites": [["Sr", "3a", 0, 0, 0], ["In", "3a", 0, 0, 0.2226], ["In", "3a", 0, 0, 0.7315], ["Sn", "3a", 0, 0, 0.525], ["O", "9b", 0.0058, 0.3259, 0.1305], ["O", "9b", 0.0906, 0.7219, 0.2876]], "relaxed_in": "r²SCAN", "starting_structure": "a calculated one from the Alexandria database"}, "ground_state": {"method": "r²SCAN", "program": "our DFT code", "energy_above_hull_meV_per_atom": 74, "magnetic_order": "none"}, "run_times": {"this_property": ["Our DFT code, r²SCAN single point with Bader charges (10 atoms, 7×7×7 k-mesh): 30 s on 4 vCPUs (Intel Xeon)."]}}